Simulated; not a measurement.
{"formula": "MgCr2O4", "space_group": "Cmcm", "property": "surface energy and band edges", "of": {"face": "(1 3 1)", "termination": "half a plane of O, with half a plane of MgO at 0.12 Å, half a plane of Cr2O at 0.28 Å, half a plane of MgO at 0.44 Å, half a plane of O at 0.56 Å and O at 0.69 Å beneath it as cut"}, "method": {"name": "r²SCAN+U (U = 1 eV on Cr) on a slab, with HSE06 for the band edges that are marked so", "program": "dft", "known_error": "Magnets with a gap are untested, and on ten faces of other crystals ionisation energies were on average 0.8 eV too low in r²SCAN and 0.4 eV off in HSE06, and up to 1.7 and 1.1 too low. No slab in those tests had a U."}, "notes": ["The slab was started in the crystal's magnetic order, and no other was tried at the face.", "The band edges are the crystal's own, and leave out the face's states in the gap.", "The moments are sizes, for each element's outermost atoms, however deep those lie. Each is within a sphere whose radius is about 0.4 of its atom's shortest bond, so a change in that bond at the face changes the value by that alone.", "The cut isn't flat, but goes round some atoms.", "With a U, the d or f electrons at a face may have several states, and no other was sought.", "The slab is bare and stoichiometric. A learned potential (PET-OMat) chose its cut and starting positions, from which r²SCAN+U relaxed it, with its middle held. A reconstruction may have been missed.", "The remaining notes are on the crystal's structure and ground state.", "A real form can lie above another if it is made at high pressure or temperature. DFT can also misrank two forms, as r²SCAN puts rutile above anatase, and hcp Co above bcc.", "In our tests on oxides, the gap in r²SCAN with a U missed measured ones by 0.5 eV on average, and was about as often too wide as too narrow.", "r²SCAN+U can choose the wrong magnetic order, or give one to a crystal that really has none."], "caution": "The crystal's structure or ground state is in some doubt; see the notes after the results.", "values": {"surface_energy_J_per_m2": 1.68, "ionisation_energy_eV": 4.73, "electron_affinity_eV": 1.84, "ionisation_energy_hse06_eV": 5.61, "electron_affinity_hse06_eV": 1.19, "gap_at_face_eV": 1.55, "filled_surface_states_above_valence_top_eV": 0.26, "empty_surface_states_below_conduction_bottom_eV": 1.09, "tensile_surface_stress_averaged_over_directions_N_per_m": 1.6, "outer_atoms_move_out_from_slab_middle_A": {"O": 0.06}, "moment_within_spheres_of_topmost_atoms_μB": {"Cr": 2.34}, "their_moment_within_spheres_in_the_crystal_μB": {"Cr": 2.38}}, "structure": {"cell": {"a": 2.839, "b": 9.535, "c": 9.691}, "sites": [["Mg", "4c", 0, 0.1121, 0.25], ["Cr", "8f", 0, 0.367, 0.0719], ["O", "4a", 0, 0, 0], ["O", "4c", 0, 0.4617, 0.25], ["O", "8f", 0, 0.2718, 0.6142]], "relaxed_in": "r²SCAN+U (U = 1 eV on Cr)", "starting_structure": "a calculated one from the Materials Project", "slab": {"atoms": 224, "thickness_A": 16.6, "surface_cell": {"a": 6.38, "b": 20.01, "gamma": 82.5}}}, "ground_state": {"method": "r²SCAN+U", "program": "dft", "energy_above_hull_meV_per_atom": 97, "magnetic_order": "antiferromagnetic"}, "notes_on_the_results": {"notes": ["Relaxing forms new Mg–O bonds of 2.03 Å in place of severed ones.", "The cut breaks 14.2 Cr–O (1.95 to 2.03 Å) and 9.5 Mg–O (2.02 to 2.24 Å) bonds per nm², besides 1.6 Mg–O (2.65 Å) contacts, for the two new faces together.", "The remaining notes are on the crystal's structure and ground state.", "The crystal lies 97 meV per atom above another structure of this formula, a measured one (COD 1543900) in space group Fd-3m.", "In rougher runs, whose k-points may differ, another magnetic order lies only 1.0 meV per Cr below the one that is given, and has a gap in r²SCAN+U that is about 0.4 eV narrower."]}, "run_times": {"this_property": ["The learned potential PET-OMat, first guess at the structure, which DFT may not use (28 atoms): 11 s on 4 vCPUs (AMD EPYC).", "The learned potential PET-OMat, screening and relaxations of candidate slabs, 5 runs: from 14 s (at most 96 atoms) to 6.7 min (at most 200 atoms, 6 faces) on 16 vCPUs (AMD EPYC), summing to 14 min.", "r²SCAN+U relaxation in a fixed cell, 8 runs (spin-polarised, cell with vacuum): from 44 s (56 atoms, 12 k-points, 5 steps) to 5.1 min (224 atoms, 3 k-points, 7 steps) on 16 vCPUs (AMD EPYC), summing to 21 min.", "r²SCAN+U single point, 15 runs (spin-polarised): from 8 s (28 atoms, 48 k-points) to 4.2 min (224 atoms, 4 k-points, cell with vacuum) on 16 vCPUs (AMD EPYC), summing to 21 min.", "r²SCAN+U single point with band energies, 5 runs (spin-polarised): from 8 s (28 atoms, 40 k-points, bands at 1 k-point) to 10 min (224 atoms, 4 k-points, bands at 11 k-points, cell with vacuum) on 16 vCPUs (AMD EPYC), summing to 26 min.", "HSE06 single point with band energies (28 atoms, 40 k-points, bands at 6 k-points, spin-polarised): 68 s on 16 vCPUs (AMD EPYC).", "HSE06 single point, 3 runs (spin-polarised, cell with vacuum): from 3.0 min (56 atoms, 9 k-points) to 8.2 min (140 atoms, 2 k-points) on 16 vCPUs (AMD EPYC), summing to 15 min.", "Together these used 26 vCPU-hours.", "These runs were for 4 cuts of its faces together."]}}